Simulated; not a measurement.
{"formula": "Ca(BF4)2", "space_group": "C2/c", "property": "lattice thermal conductivity", "of": {"temperature_K": 600}, "method": {"name": "the phonons' Boltzmann equation with three-phonon, four-phonon and isotope scattering, and wave-like tunnelling between branches, on forces from r²SCAN", "program": "The DFT code, phono3py 4.13 and FourPhonon 1.3, with our own scripts for the force constants", "known_error": "In our tests near 300 K, some in PBEsol, crystals that were too anharmonic for this method or had imaginary modes came out at 0.3 to 4 times the measured value."}, "notes": ["The crystal is taken as perfectly ordered, and any mixing of its elements on one kind of site, as in a solid solution, would usually lower the conductivity, and greatly if their masses differ widely.", "An element's sites are numbered in the order in which the structure lists them.", "Wavevectors q are in the reciprocal axes of the conventional cell.", "The remaining notes are on the crystal's structure and ground state.", "The gap of a halide in r²SCAN is typically 25 to 35% too narrow, by our tests."], "caution": "Some of these results are doubtful; see the notes after them.", "values": {"conductivity_W_per_m_K": null}, "structure": {"cell": {"a": 11.176, "b": 7.269, "c": 10.229, "beta": 125.52}, "sites": [["Ca", "4e", 0, 0.144, 0.25], ["B", "8f", 0.1959, 0.0769, 0.6029], ["F", "8f", 0.1171, 0.2389, 0.5256], ["F", "8f", 0.145, 0.003, 0.1864], ["F", "8f", 0.1712, 0.0408, 0.981], ["F", "8f", 0.1545, 0.3829, 0.2894]], "relaxed_in": "r²SCAN", "starting_structure": "a calculated one from the Alexandria database"}, "ground_state": {"method": "r²SCAN", "program": "dft", "energy_above_hull_meV_per_atom": 34, "magnetic_order": "none"}, "notes_on_the_results": {"notes": ["The conductivity isn't settled, since at 600 K the calculated widths of its phonons are on average 54.5% of their frequencies, counting none as over 100%, and we trust this perturbation theory only up to 8%. Without four-phonon scattering, whose calculated rates are unsure once they are so high, the mean width would be 12.6%. The fitted force constants give no imaginary phonon.", "The solution itself came to 1.87 W/(m K), as a mean over directions. That and the figures below may be far off, and count as no values. In our tests, crystals that were too anharmonic mostly came out at 0.4 to 0.9 times their measured conductivities, but CuI at 4 times. The force constants were fitted to the forces in 70 randomly displaced supercells, with Born charges found by perturbation theory with r²SCAN.", "By direction, the solution came to 1.61 W/(m K) along a, 2.20 along b and 1.79 along c.", "The heat capacity is 2.36 MJ/(m³ K). In displacements as large as classical thermal motion's, the cubic forces are 20% of the harmonic ones. The strongest bonds set that figure, which says little of a loosely held atom. Over all the modes, most of which carry little heat, the phonons' widths are on average 54.5% of their frequencies, and would be 12.6% without four-phonon scattering. Four-phonon collisions make 61% of the scattering of those that carry the heat.", "Half of the heat is carried by phonons below 223 cm⁻¹, and nine tenths below 555, in a spectrum that reaches 1174 and whose widest gap runs from 785 to 1024. Half is carried by free paths of over 0.08 nm, in modes that hold 6.9% of the heat capacity. Half is carried by phonons that are faster than 1.5 km/s, and half by those that live longer than 0.06 ps. These medians follow whichever modes still carry the heat, so more scattering can raise them.", "By frequency, in steps of 200 cm⁻¹ from zero, the shares of the heat are 48, 37, 6, 0, 0 and 9%. By branch, counted from the lowest at each wavevector, the first 6 carry 3, 3, 2, 1, 2 and 3%, and the other 60 together 87%.", "These are the 8 modes with the largest shares of the heat on this mesh of 350 wavevectors, each with its number of equivalent wavevectors, its frequency, speed and lifetime, and their joint share: branch 2 at q = (0, 1/7, 0), ×2, 9 cm⁻¹, 1.4 km/s, 0.71 ps, 0.9%; branch 30 at q = (1/5, 1/7, −1/5), ×4, 292 cm⁻¹, 3.8 km/s, 0.07 ps, 0.8%; branch 30 at q = (1/5, 1/7, 0), ×4, 285 cm⁻¹, 3.4 km/s, 0.08 ps, 0.7%; branch 30 at q = (2/5, 1/7, −1/5), ×4, 289 cm⁻¹, 2.9 km/s, 0.09 ps, 0.6%; branch 30 at q = (4/5, 1/7, −2/5), ×4, 264 cm⁻¹, 2.6 km/s, 0.09 ps, 0.5%; branch 30 at q = (3/5, 1/7, −1/5), ×4, 277 cm⁻¹, 2.7 km/s, 0.08 ps, 0.5%; branch 24 at q = (2/5, 2/7, −1/5), ×4, 174 cm⁻¹, 2.3 km/s, 0.10 ps, 0.5%; branch 24 at q = (2/5, 1/7, 1/5), ×4, 163 cm⁻¹, 2.5 km/s, 0.08 ps, 0.4%. The modes nearest Γ also stand for the longer waves that the mesh misses, so their shares, and those of the lowest frequencies, depend on the mesh. The four-phonon rates are sampled at random, so the lifetime and share of a mode that is scattered mostly that way can be far off.", "It would be 10% higher without four-phonon scattering, the same with one isotope of each element, and the same by relaxation times, which treat every collision as resisting the flow. Tunnelling between modes gives 99% of it, or 1.9 W/(m K), which is left out of the shares of the heat above. In grains of 100 nm, whose walls scatter every phonon, it is 1.87 W/(m K), or 100% as much. That includes 1.9 W/(m K) of tunnelling, which was calculated again with the walls' scattering added to the modes' widths. Of the heat in those grains, tunnelling aside, half is carried below 223 cm⁻¹ and nine tenths below 555, and the lowest three branches carry 8%. With tunnelling, the conductivity within such a grain is 1.61 W/(m K) along a, 2.20 along b and 1.79 along c. Tunnelling isn't calculated again for the mean values without four-phonon scattering and with one isotope of each element, but is held at 1.9 W/(m K).", "By the fitted force constants, the lowest optical mode at Γ is 37 cm⁻¹, with 84% of its kinetic energy on F (36% on F2 and 27% on F4); and the lowest mode of the waves that double the cell, at the zone-boundary point q = (1, 0, 0), is 4 cm⁻¹, with 87% of its kinetic energy on F (44% on F2 and 20% on F3) and 10% on B. Under 40 cm⁻¹ the fit can be off by tens of cm⁻¹, and can hide a weak instability. A mode can be low because its atoms are heavy, so these shares needn't show which atom is held most loosely.", "At 600 K its phonons are strongly damped. Heat then also shifts their frequencies, which is left out, and can change the value by a third or more. The widths and the four-phonon share may be too high, and the conductivity too low, since the crystal has stiff bonds, with phonons up to 1174 cm⁻¹, and where such bonds swing, as in a molecular ion, this method can overstate four-phonon scattering.", "Its harmonic spectrum, by frozen waves, leaves it unsettled whether any mode is imaginary. The lowest came out at 7i cm⁻¹ at the zone-boundary point q = (1, 0, 0).", "The remaining notes are on the crystal's structure and ground state.", "The crystal's relaxation moved far from the starting structure.", "The crystal lies 34 meV per atom above another structure of this formula, in space group Pbca."]}, "run_times": {"this_property": ["Drawing of randomly displaced supercells: 2 s on 4 vCPUs (Intel Xeon).", "r²SCAN single point, 60 runs: from 5 s (66 atoms, 4 k-points) to 39 s (110 atoms, 4 k-points) on 16 vCPUs, summing to 12 min.", "r²SCAN single point, 14 runs (2 k-points): from 22 s to 39 s (both of those: 88 atoms) on 4 vCPUs (Intel Xeon), summing to 6.9 min.", "r²SCAN DFPT permittivity and Born charges with their ground state (22 atoms, 36 k-points, further k-points of its own for the field's response): 14 s on 16 vCPUs (AMD EPYC).", "phono3py and FourPhonon, phonon Boltzmann transport with three-phonon scattering and randomly sampled four-phonon processes, after a fit of force constants to given forces (22 atoms, 350 three-phonon q-points): 5.4 min on 16 vCPUs (AMD EPYC).", "Together these used 5.2 vCPU-hours."]}}